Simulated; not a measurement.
{"material": "amorphous SiO₂/largely crystalline HfO₂ with an oxide layer of 75% Ag and 25% Mg", "family": "dipole layers between amorphous silica and largely crystalline hafnia", "design": {"dopant": "Mg", "codopant": "Ag", "share": 75}, "added_cations_1e14_per_cm2": {"Ag": 5.44, "Mg": 1.81}, "method": "Learned potentials made this structure. NEP89 quenched the two films, and PET-MAD relaxed them, and then, with every mass set to 25 u, melted the middle of the stack at 5000 K, held it at 3200 K for 4.5 ps, cooled it to 1400 K in 9 ps and then to 100 K, and relaxed it. r²SCAN at 500 eV (PAW, Γ point, dipole correction) then relaxed it for up to 12 steps, towards 0.12 eV/Å. Atoms tagged 0 stayed where the potentials put them, and those tagged 2 moved as one body. The undoped stacks' and crystalline oxides' values were calculated beforehand in the DFT code, with the same PAW files. A threshold shift is the vacuum step of a blank, which is the same stack with a layer of HfO₂, less this stack's.", "check_against_measurements": "This method missed its check: for six elements, differences between mean shifts were 0.32 V off, where 0.25 was allowed and predicting no change gives 0.44. That supports a large change's direction, and not its size. The other quantities are unchecked. No measured shift was compared for Ag.", "limits": "There is no silicon channel, gate metal or fixed charge, and the layer was put at the interface by hand. The potentials have no explicit long-range electrostatics. PET-MAD's energies favour large dipoles more than r²SCAN's do, so it probably exaggerates differences between layers. The slab's free faces can set its gap. The melt's height is fixed by an assumed volume for each oxide, which the added thickness mostly repeats.", "note": "This is one small glass. Its step scatters from glass to glass by 0.6 to 1.2 V, depending on the layer, so only the mean of many is a prediction. A state's shares are as the DFT code divides it among the atoms, and another division would give other shares.", "zero_of_the_shifts": "The blank only adds HfO₂ to HfO₂, which should shift nothing, yet its vacuum step lies 0.26 ± 0.05 V from that of the stack with no layer, for an unknown cause. So the zero of these shifts is unsure by about that much, and those from the blank were mostly more negative than the measured ones.", "threshold_shift_of_all_cells_V": {"mean": -0.831, "standard_error": 0.078, "cells": 123, "mean_from_the_stack_with_no_layer": -0.569}, "r2SCAN": {"vacuum_step_hafnia_less_silica_eV": -0.535, "slab_gap_eV": 2.353, "highest_filled_state_shares": {"Si": 0.0, "O": 0.36, "Hf": 0.04, "Ag": 0.6, "Mg": 0.0}, "lowest_empty_state_shares": {"Si": 0.03, "O": 0.47, "Hf": 0.06, "Ag": 0.41, "Mg": 0.02}, "threshold_shift_V": -0.316, "largest_force_left_eV_per_angstrom": 0.093, "dopants": {"Ag": {"effective_coordination_number": 3.17, "oxygen_bond_angstrom": 2.312, "share_of_its_oxygens_on_Si": 0.24, "share_of_its_oxygens_on_Hf": 0.82}, "Mg": {"effective_coordination_number": 4.28, "oxygen_bond_angstrom": 2.042, "share_of_its_oxygens_on_Si": 0.62, "share_of_its_oxygens_on_Hf": 0.5}}, "Si_O_Si_bridges": 45, "oxygens_on_one_Si": 6, "O_O_bonds": 0}, "structure_from_the_learned_potentials": {"cell_angstrom": [10.5, 10.5, 29.0], "elements": "Si O Si O O O O O O Si O O O O Si Si O Si O Si O O O O Si O Si Si O O Si O O Si Si Si O O O Si O Si O O O Si Si Si Si O O O O O O O O O O O Si Si O O Si O O Si O O O O O O O Hf Hf O O Hf O O O Hf O O Hf O Hf O O Hf O Hf O O Hf Hf O O Hf O O Hf O O O O Hf Hf Hf O O O O O Hf O Hf O O O O O O O O Hf Hf O O O Hf Hf Hf O O O O O O Hf Hf O Ag O O Mg O Ag O Ag O Ag Mg Ag Ag", "tags": "0001010000110101000111100111100111110110010100100001100100011101111000111121211111212121212121111122121121212222111221222221121112212212122212221111111111111", "positions_angstrom": [[9.522, 5.212, 6.71], [1.116, 10.161, 7.92], [8.882, 2.516, 6.703], [2.029, 9.727, 11.927], [2.77, 6.05, 5.877], [8.404, 3.026, 12.792], [8.828, 3.955, 5.926], [6.67, 3.954, 9.276], [2.35, 8.626, 5.995], [1.227, 9.735, 6.331], [0.111, 8.218, 12.769], [7.123, 6.022, 12.004], [7.623, 1.512, 6.436], [4.582, 8.219, 10.431], [9.323, 7.994, 6.65], [3.408, 4.407, 9.448], [2.025, 3.406, 5.615], [4.542, 7.228, 9.16], [2.175, 1.933, 7.666], [3.055, 0.297, 11.288], [8.514, 0.965, 11.15], [0.803, 1.773, 9.9], [2.621, 1.791, 11.801], [5.944, 7.46, 8.342], [6.15, 8.318, 6.962], [4.576, 10.441, 11.72], [8.618, 5.72, 11.457], [10.084, 7.948, 9.754], [2.915, 0.304, 9.671], [8.635, 5.38, 8.078], [1.447, 2.0, 6.208], [6.819, 9.615, 10.483], [6.315, 2.25, 11.246], [6.538, 6.958, 13.236], [9.812, 3.737, 13.138], [1.506, 2.734, 11.045], [1.71, 0.561, 5.488], [4.299, 3.098, 9.768], [6.124, 8.485, 12.658], [3.375, 7.465, 6.446], [9.518, 6.581, 5.867], [7.542, 1.776, 12.224], [7.717, 8.217, 6.542], [4.247, 5.753, 9.794], [3.365, 7.484, 8.071], [2.111, 4.739, 6.591], [1.444, 8.179, 11.886], [8.258, 4.146, 9.053], [6.875, 0.624, 7.602], [3.033, 4.495, 7.887], [9.944, 7.774, 8.156], [7.804, 7.393, 14.162], [0.44, 3.123, 12.166], [5.924, 9.937, 7.054], [8.842, 2.826, 8.301], [9.573, 9.412, 10.216], [4.935, 7.755, 5.99], [0.576, 4.932, 7.09], [10.242, 9.147, 5.961], [1.093, 7.804, 10.312], [8.234, 10.27, 10.065], [5.834, 2.66, 9.748], [5.98, 1.523, 8.594], [9.11, 6.935, 10.557], [5.519, 9.182, 11.322], [8.833, 4.404, 10.53], [5.174, 6.389, 13.859], [1.67, 0.915, 8.818], [10.326, 1.927, 6.331], [8.086, 10.448, 8.447], [2.103, 4.101, 10.39], [2.546, 7.154, 12.437], [7.11, 0.898, 13.5], [8.354, 1.082, 19.874], [1.381, 4.654, 23.508], [0.163, 10.171, 16.306], [8.386, 6.099, 21.978], [10.324, 3.629, 14.636], [2.729, 4.735, 17.592], [4.732, 8.661, 19.752], [10.358, 1.631, 17.05], [1.239, 0.439, 19.846], [6.629, 2.263, 21.502], [10.216, 1.619, 19.184], [1.374, 2.21, 23.445], [0.88, 6.655, 19.16], [3.13, 3.506, 23.084], [3.01, 8.799, 18.9], [6.631, 3.513, 23.088], [0.74, 3.383, 19.387], [4.884, 9.904, 23.504], [1.557, 6.368, 16.945], [10.128, 7.506, 21.487], [1.045, 8.806, 19.137], [8.29, 5.837, 19.747], [6.104, 8.218, 18.499], [9.443, 3.324, 16.46], [6.514, 1.807, 19.287], [6.634, 10.233, 21.691], [8.387, 9.911, 23.502], [6.362, 5.588, 18.99], [3.134, 4.977, 21.692], [1.053, 8.396, 17.117], [4.28, 4.548, 16.421], [10.13, 10.232, 21.681], [4.841, 6.454, 19.907], [3.129, 2.256, 21.496], [1.112, 6.473, 14.973], [4.884, 0.848, 21.982], [10.134, 8.76, 23.07], [1.382, 0.844, 21.97], [10.123, 2.26, 21.491], [5.808, 3.679, 19.109], [3.262, 4.387, 14.606], [10.303, 5.18, 17.129], [8.382, 2.218, 23.454], [4.884, 6.095, 21.981], [5.874, 5.573, 17.091], [3.135, 8.758, 23.074], [6.644, 7.511, 21.496], [3.137, 7.504, 21.492], [3.136, 10.229, 21.684], [4.878, 4.656, 23.512], [10.011, 9.935, 18.331], [5.118, 0.424, 19.832], [1.383, 7.463, 23.44], [8.838, 3.392, 18.444], [10.05, 4.942, 19.14], [6.363, 1.52, 15.669], [8.394, 7.467, 23.453], [6.633, 4.984, 21.699], [7.779, 2.925, 15.618], [8.382, 0.852, 21.976], [1.383, 6.09, 21.974], [3.093, 6.27, 14.132], [4.877, 2.213, 23.458], [6.86, 1.106, 17.504], [4.889, 7.464, 23.451], [8.383, 4.661, 23.509], [10.133, 4.978, 21.688], [1.705, 0.269, 15.258], [6.639, 8.761, 23.08], [10.129, 3.507, 23.08], [1.385, 9.904, 23.495], [10.212, 0.001, 13.029], [9.568, 5.368, 12.777], [4.825, 2.652, 16.079], [7.407, 9.46, 14.246], [5.874, 10.037, 15.371], [3.754, 10.276, 15.302], [3.455, 6.672, 16.071], [5.323, 8.057, 16.328], [9.227, 9.767, 15.079], [3.087, 3.472, 19.497], [9.869, 7.03, 14.072], [2.338, 2.329, 14.758], [7.942, 9.263, 18.443]]}, "structure_after_r2SCAN": {"cell_angstrom": [10.5, 10.5, 29.0], "elements": "Si O Si O O O O O O Si O O O O Si Si O Si O Si O O O O Si O Si Si O O Si O O Si Si Si O O O Si O Si O O O Si Si Si Si O O O O O O O O O O O Si Si O O Si O O Si O O O O O O O Hf Hf O O Hf O O O Hf O O Hf O Hf O O Hf O Hf O O Hf Hf O O Hf O O Hf O O O O Hf Hf Hf O O O O O Hf O Hf O O O O O O O O Hf Hf O O O Hf Hf Hf O O O O O O Hf Hf O Ag O O Mg O Ag O Ag O Ag Mg Ag Ag", "tags": "0001010000110101000111100111100111110110010100100001100100011101111000111121211111212121212121111122121121212222111221222221121112212212122212221111111111111", "positions_angstrom": [[9.522, 5.212, 6.71], [1.116, 10.161, 7.92], [8.882, 2.516, 6.703], [1.975, 9.722, 11.886], [2.77, 6.05, 5.877], [8.356, 3.011, 12.756], [8.828, 3.955, 5.926], [6.67, 3.954, 9.276], [2.35, 8.626, 5.995], [1.227, 9.735, 6.331], [0.067, 8.205, 12.759], [7.055, 5.939, 11.947], [7.623, 1.512, 6.436], [4.558, 8.244, 10.401], [9.323, 7.994, 6.65], [3.406, 4.408, 9.447], [2.025, 3.406, 5.615], [4.542, 7.228, 9.16], [2.175, 1.933, 7.666], [3.026, 0.287, 11.287], [8.511, 1.001, 11.086], [0.791, 1.773, 9.882], [2.586, 1.784, 11.792], [5.944, 7.46, 8.342], [6.15, 8.318, 6.962], [4.535, 10.419, 11.751], [8.575, 5.692, 11.45], [10.041, 7.925, 9.763], [2.92, 0.312, 9.667], [8.635, 5.38, 8.078], [1.447, 2.0, 6.208], [6.788, 9.657, 10.491], [6.278, 2.232, 11.238], [6.469, 6.868, 13.185], [9.765, 3.712, 13.109], [1.483, 2.738, 11.028], [1.71, 0.561, 5.488], [4.294, 3.1, 9.75], [6.098, 8.407, 12.599], [3.375, 7.465, 6.446], [9.518, 6.581, 5.867], [7.527, 1.748, 12.181], [7.717, 8.217, 6.542], [4.249, 5.754, 9.791], [3.365, 7.484, 8.071], [2.111, 4.739, 6.591], [1.399, 8.168, 11.879], [8.258, 4.146, 9.053], [6.875, 0.624, 7.602], [3.033, 4.495, 7.887], [9.944, 7.774, 8.156], [7.734, 7.289, 14.108], [0.402, 3.14, 12.121], [5.924, 9.937, 7.054], [8.842, 2.826, 8.301], [9.535, 9.386, 10.227], [4.935, 7.755, 5.99], [0.576, 4.932, 7.09], [10.242, 9.147, 5.961], [1.045, 7.766, 10.314], [8.22, 10.271, 10.062], [5.826, 2.662, 9.743], [5.98, 1.523, 8.594], [9.043, 6.924, 10.553], [5.493, 9.183, 11.314], [8.851, 4.392, 10.517], [5.102, 6.316, 13.802], [1.67, 0.915, 8.818], [10.326, 1.927, 6.331], [8.086, 10.448, 8.447], [2.097, 4.1, 10.38], [2.525, 7.169, 12.417], [7.117, 0.801, 13.412], [8.166, 0.828, 19.741], [1.175, 4.381, 23.378], [0.055, 9.998, 16.235], [8.18, 5.826, 21.848], [10.266, 3.505, 14.597], [2.544, 4.471, 17.404], [4.64, 8.386, 19.622], [10.22, 1.443, 16.956], [1.068, 0.219, 19.725], [6.423, 1.99, 21.372], [10.032, 1.412, 19.096], [1.168, 1.938, 23.316], [0.754, 6.441, 19.047], [2.924, 3.233, 22.954], [2.891, 8.549, 18.812], [6.425, 3.24, 22.959], [0.56, 3.178, 19.296], [4.678, 9.632, 23.375], [1.431, 6.16, 16.874], [9.922, 7.233, 21.357], [0.933, 8.595, 19.027], [8.102, 5.58, 19.644], [5.964, 8.067, 18.316], [9.32, 3.149, 16.384], [6.312, 1.485, 19.173], [6.428, 9.96, 21.562], [8.181, 9.638, 23.373], [6.198, 5.205, 18.909], [2.928, 4.704, 21.563], [0.944, 8.225, 17.02], [4.138, 4.352, 16.278], [9.924, 9.959, 21.551], [4.709, 6.184, 19.754], [2.923, 1.983, 21.367], [1.026, 6.348, 14.896], [4.678, 0.575, 21.853], [9.928, 8.487, 22.941], [1.176, 0.572, 21.84], [9.917, 1.987, 21.361], [5.566, 3.336, 19.009], [3.183, 4.287, 14.422], [10.158, 5.004, 17.04], [8.176, 1.945, 23.324], [4.678, 5.822, 21.851], [5.751, 5.274, 17.018], [2.929, 8.485, 22.945], [6.438, 7.238, 21.366], [2.932, 7.232, 21.362], [2.93, 9.956, 21.554], [4.672, 4.384, 23.383], [9.865, 9.734, 18.231], [4.92, 0.132, 19.707], [1.177, 7.19, 23.31], [8.68, 3.198, 18.344], [9.888, 4.748, 19.053], [6.242, 1.374, 15.532], [8.188, 7.194, 23.323], [6.427, 4.711, 21.569], [7.664, 2.78, 15.524], [8.176, 0.579, 21.846], [1.177, 5.818, 21.844], [3.006, 6.192, 14.081], [4.671, 1.94, 23.328], [6.68, 0.885, 17.36], [4.683, 7.191, 23.321], [8.177, 4.388, 23.38], [9.927, 4.705, 21.559], [1.552, 0.117, 15.109], [6.433, 8.488, 22.951], [9.923, 3.234, 22.95], [1.179, 9.632, 23.365], [10.325, 0.031, 13.154], [9.513, 5.345, 12.778], [4.663, 2.46, 15.878], [7.338, 9.341, 14.158], [5.726, 9.917, 15.161], [3.602, 10.14, 15.073], [3.361, 6.477, 16.032], [5.115, 7.972, 16.196], [9.126, 9.559, 15.032], [2.918, 3.175, 19.325], [9.795, 7.032, 14.068], [2.237, 2.208, 14.612], [7.848, 8.994, 18.204]]}, "run_times": ["melt and quench of 2 cells with the learned potential PET-MAD, 64 runs (157 atoms): 2,581 to 6,597 s each on 4 vCPUs (AMD EPYC, Intel Xeon).", "r²SCAN relaxation, 125 runs (157 atoms): 120 to 1,118 s each on 16 vCPUs (AMD EPYC, Intel Xeon).", "HSE06 single point, 4 runs (157 atoms): 373 to 488 s each on 16 vCPUs (AMD EPYC)."]}